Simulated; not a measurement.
{"material": "amorphous Zr₆₉Mg₃₁ oxynitride with 23% N", "family": "amorphous high-κ oxides", "design": {"base": "Zr", "second": "Mg", "second_percent": 31, "third": null, "third_percent": 0, "fourth": null, "fourth_percent": 0, "nitrogen": 23}, "nominal_atomic_percent": {"Mg": 12.32, "N": 13.86, "O": 46.39, "Zr": 27.43}, "method": "One cell of this glass, which learned potentials quenched from the melt and DFT then relaxed. One cell's values scatter about the glass's. Springs kept the hot anions from pairing. So fast a quench leaves more disorder than a real glass has, and the composition may really crystallise or unmix. VASP then calculated the cells in r²SCAN+rVV10 at one k-point, without spin. A cell counts as relaxed if no force is over 0.15 eV/Å. A learned potential proposes how the ions follow a strain or a field, and directions in which it slides are pinned. That can leave one cell's modulus a fifth too high. The moduli are Voigt's averages, an upper bound. Neighbours are counted within 1.32 times the cation's usual distance to its three nearest anions, and their means are over the cations. The mean bond length averages each kind of bond's median. The formation energy is from the elements' crystals and molecules, whose runs had their own cutoff and k-meshes, with no correction. The electrons' responses are plain r²SCAN's. The spectrum is of independent electrons on a finer mesh, with the empty bands raised by HSE06's shift. Tauc's line is fitted where α is 30,000 to 200,000 per cm, and no gap is given where it ends well below the cells' lowest transitions. The index is at 633 nm, from ε∞ in a finite field, with that spectrum's dispersion.", "check_against_measurements": {"summary": "Against measurements on dense films and bulk glasses of oxides and oxynitrides, this method's mean error, and its root-mean-square error in a change, were: density 1% low and 5% (45 cases); Young's modulus 18% low and 21% (29 cases); index 1% high and 3% (34 cases); dielectric constant κ 3% low and 37% (76 cases); Tauc gap 13% low and 23% (31 cases, and 1 with no value). Over amorphous materials of all sorts, they were 1% high and 2% for 50 bond lengths, and 1% high and 13% for 53 coordination numbers. No formation energy or thermal conductivity was compared.", "properties": {"density": {"bar": "met", "least_change_taken_as_resolved": "12%"}, "Young's modulus": {"bar": "missed, with an error in a change of 21% (23% among films), against a bar of 11% and 64% for predicting no change", "least_change_taken_as_resolved": "26%"}, "refractive index": {"bar": "missed, with an error in a change of 4.1% among films, against a bar of 3.5% and 19% for predicting no change", "least_change_taken_as_resolved": "7%"}, "dielectric constant κ": {"bar": "missed, with an error in a change of 37% (45% among films), against a bar of 15% and 90% for predicting no change", "least_change_taken_as_resolved": "57%"}, "Tauc gap": {"bar": "missed, with an error in a change of 23%, against a bar of 9% and 39% for predicting no change", "least_change_taken_as_resolved": "26%"}, "mean bond length": {"bar": "missed, with an error in a change of 2.7% among films, against a bar of 2% and 22% for predicting no change", "least_change_taken_as_resolved": "4%"}, "mean coordination number": {"bar": "missed, with an error in a change of 13% (15% among films), against a bar of 10% and 69% for predicting no change", "least_change_taken_as_resolved": "17%"}}}, "known_limit": "In the comparison with measurements, five of nine films with much La or Zr had a calculated κ of 1.6 to 1.8 times the measured one, though two of LaLuO₃ had a third too little. So a rise in κ that comes from adding either may not be real.", "atoms_in_the_cell": {"Mg": 12, "N": 14, "O": 47, "Zr": 28}, "density_g_per_cm3": 4.97, "youngs_modulus_gpa": 139.038, "mean_coordination": 5.7, "mean_bond_length_angstrom": 2.119, "formation_energy_ev_per_atom": -2.987, "bulk_modulus_gpa": 132.285, "shear_modulus_gpa": 52.474, "failures": [], "structure_from_the_learned_potential": {"cubic_cell_side_angstrom": 10.845, "positions_angstrom": {"Mg": [[2.616, 4.675, 3.289], [9.365, 10.163, 3.792], [3.901, 7.923, 8.716], [2.462, 3.747, 8.655], [8.091, 6.242, 9.249], [1.001, 8.735, 4.249], [7.099, 1.833, 1.912], [1.52, 9.144, 7.479], [5.069, 4.785, 8.532], [3.915, 2.987, 5.529], [0.377, 6.682, 1.686], [9.499, 1.101, 6.734]], "N": [[9.303, 6.461, 2.012], [1.326, 0.676, 1.349], [8.068, 2.44, 5.473], [6.734, 6.261, 3.021], [3.153, 2.878, 1.668], [5.953, 4.3, 1.196], [10.02, 9.663, 0.811], [5.328, 1.0, 1.269], [6.439, 1.045, 7.101], [3.386, 1.001, 6.306], [3.074, 1.863, 9.486], [7.61, 7.617, 5.301], [10.802, 1.935, 10.226], [1.081, 4.703, 9.939]], "O": [[4.272, 7.221, 10.512], [8.643, 0.976, 2.935], [3.848, 4.527, 9.956], [4.182, 4.878, 4.631], [2.335, 8.522, 5.636], [2.924, 10.842, 3.961], [8.178, 8.84, 3.041], [1.355, 5.001, 1.737], [10.667, 2.307, 5.475], [10.488, 2.78, 2.11], [5.541, 10.651, 9.377], [7.636, 9.621, 10.499], [4.871, 7.589, 5.3], [0.978, 9.876, 9.527], [10.521, 8.315, 7.762], [5.625, 10.068, 4.486], [4.647, 6.466, 7.597], [1.612, 5.808, 4.801], [8.163, 1.468, 0.235], [9.617, 7.343, 9.97], [6.023, 2.426, 9.414], [1.214, 8.272, 2.424], [6.838, 4.846, 5.543], [8.527, 10.466, 5.543], [2.135, 7.256, 8.009], [9.886, 4.776, 4.621], [8.883, 4.59, 10.26], [10.119, 7.987, 4.914], [2.072, 3.053, 4.687], [0.847, 2.799, 7.767], [8.863, 10.514, 8.184], [2.466, 4.762, 6.976], [3.459, 9.864, 0.954], [5.548, 2.376, 4.227], [7.83, 3.589, 2.795], [3.699, 9.62, 7.698], [7.705, 7.673, 7.876], [10.402, 5.191, 7.606], [8.648, 2.396, 8.206], [6.958, 5.077, 8.133], [1.351, 7.348, 10.771], [0.699, 0.173, 7.034], [3.691, 5.962, 2.025], [7.248, 6.608, 0.15], [4.876, 3.286, 7.248], [0.316, 10.596, 4.256], [6.029, 8.494, 1.68]], "Zr": [[9.361, 2.839, 3.963], [7.03, 3.194, 7.087], [6.8, 0.868, 5.163], [8.94, 6.525, 4.045], [5.936, 4.384, 3.727], [1.304, 1.053, 8.911], [4.736, 2.894, 0.227], [1.368, 9.468, 0.849], [0.469, 6.533, 8.898], [9.758, 9.316, 9.549], [5.392, 10.026, 0.42], [10.183, 3.563, 9.081], [1.487, 1.046, 5.25], [9.966, 0.928, 1.137], [4.521, 1.173, 8.065], [1.25, 3.047, 0.856], [8.905, 8.714, 6.511], [8.29, 8.23, 1.143], [5.455, 6.434, 1.211], [6.292, 8.182, 3.834], [3.109, 6.475, 5.986], [3.25, 0.824, 2.14], [7.399, 0.801, 9.283], [8.077, 4.926, 1.208], [6.463, 6.556, 6.641], [0.753, 4.242, 5.936], [2.658, 5.826, 0.232], [3.906, 9.903, 5.639]]}}, "structure_relaxed_by_dft": {"cubic_cell_side_angstrom": 10.823, "positions_angstrom": {"Mg": [[2.716, 4.606, 3.251], [9.312, 10.16, 3.786], [3.852, 7.922, 8.716], [2.445, 3.723, 8.605], [8.075, 6.268, 9.278], [0.984, 8.745, 4.258], [7.147, 1.764, 1.763], [1.501, 9.079, 7.475], [5.011, 4.845, 8.52], [3.818, 3.007, 5.552], [0.438, 6.624, 1.782], [9.553, 1.036, 6.79]], "N": [[9.315, 6.453, 2.039], [1.366, 0.701, 1.404], [7.662, 2.738, 5.179], [6.728, 6.146, 3.082], [3.199, 2.874, 1.655], [5.999, 4.316, 0.951], [10.031, 9.652, 0.831], [5.359, 0.964, 1.209], [6.462, 1.058, 7.065], [3.325, 1.006, 6.322], [3.112, 1.851, 9.455], [7.562, 7.702, 5.338], [0.029, 1.901, 10.177], [1.076, 4.665, 9.915]], "O": [[4.295, 7.202, 10.496], [8.636, 0.967, 2.89], [3.788, 4.493, 9.897], [4.233, 4.847, 4.67], [2.303, 8.461, 5.645], [2.888, 10.782, 3.999], [8.175, 8.78, 3.071], [1.398, 4.949, 1.734], [10.476, 2.277, 5.465], [10.433, 2.838, 2.077], [5.531, 10.556, 9.323], [7.643, 9.589, 10.461], [4.83, 7.651, 5.302], [1.015, 9.839, 9.523], [10.485, 8.291, 7.768], [5.58, 10.062, 4.446], [4.584, 6.492, 7.575], [1.594, 5.763, 4.747], [8.241, 1.436, 0.14], [9.601, 7.344, 9.998], [6.049, 2.374, 9.344], [1.245, 8.245, 2.457], [6.866, 5.012, 5.722], [8.502, 10.579, 5.527], [2.102, 7.224, 8.071], [9.815, 4.769, 4.567], [8.908, 4.604, 10.194], [10.091, 8.015, 4.942], [1.983, 3.021, 4.666], [0.869, 2.748, 7.697], [8.858, 10.491, 8.156], [2.462, 4.713, 6.915], [3.465, 9.844, 1.013], [5.252, 2.272, 4.147], [7.753, 3.5, 2.64], [3.661, 9.631, 7.688], [7.735, 7.746, 7.931], [10.393, 5.162, 7.572], [8.676, 2.405, 8.064], [6.897, 5.133, 8.218], [1.336, 7.324, 10.797], [0.653, 0.122, 7.008], [3.67, 5.965, 2.021], [7.282, 6.633, 0.199], [4.884, 3.305, 7.231], [0.288, 10.595, 4.225], [6.051, 8.459, 1.703]], "Zr": [[9.307, 2.837, 3.892], [6.99, 3.26, 7.142], [6.688, 0.908, 5.114], [8.897, 6.568, 4.054], [6.172, 4.158, 4.017], [1.355, 1.012, 8.859], [4.752, 2.883, 0.163], [1.405, 9.438, 0.886], [0.447, 6.506, 8.919], [9.745, 9.299, 9.548], [5.375, 9.927, 0.406], [10.183, 3.526, 9.049], [1.439, 1.049, 5.255], [10.011, 0.929, 1.144], [4.507, 1.113, 8.028], [1.297, 3.044, 0.85], [8.898, 8.783, 6.509], [8.321, 8.214, 1.157], [5.482, 6.329, 1.276], [6.252, 8.154, 3.834], [3.135, 6.388, 5.896], [3.337, 0.857, 2.191], [7.369, 0.736, 9.239], [8.111, 4.917, 1.171], [6.444, 6.69, 6.746], [0.695, 4.247, 5.898], [2.684, 5.84, 0.22], [3.857, 9.833, 5.603]]}}, "run_times": ["melt and quench on the learned potential PET-MAD-S 1.6 (with VASP's single points, to correct its pressure), 6 runs (100 to 103 atoms): 3,252 to 9,842 s each on 4 vCPUs (AMD EPYC, Intel Xeon).", "r²SCAN+rVV10 relaxation in VASP, 6 runs (100 to 103 atoms): 458 to 1,100 s each on 16 vCPUs (AMD EPYC, Intel Xeon).", "r²SCAN response to a field in VASP, 4 runs (100 to 103 atoms): 1,815 to 2,516 s each on 16 vCPUs (AMD EPYC).", "r²SCAN+rVV10 force constants in VASP, 4 runs (100 to 103 atoms): 573 to 975 s each on 16 vCPUs (AMD EPYC, Intel Xeon).", "r²SCAN+rVV10 elastic constants in VASP, 6 runs (100 to 103 atoms): 645 to 1,206 s each on 16 vCPUs (AMD EPYC).", "HSE06 levels in VASP, 4 runs (100 to 103 atoms): 230 to 279 s each on 16 vCPUs (AMD EPYC, Intel Xeon).", "r²SCAN optical spectrum in VASP, 4 runs (100 to 103 atoms): 525 to 1,053 s each on 16 vCPUs (AMD EPYC, Intel Xeon)."]}